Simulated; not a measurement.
{"film": "amorphous In–Zn oxide (In:Zn = 1:3)", "defect": "an oxygen vacancy", "method": "Plane-wave PAW DFT in VASP 6.6.1, with the potentials In_d, Ga_d_GW, Zn, O and H, at 450 eV, in a periodic amorphous cell of about 72 metal atoms, made self-consistent at the one k-point (¼, ¼, ¼). Each run begins with a rough one in PBEsol, which in a charged cell gives a BRMIX warning, as it starts from neutral atoms. Every run is a single point at a structure that r²SCAN relaxed in our DFT code, in a cell that a learned potential had quenched. A defect's structure is a minimum from a search about one site. It needn't be the lowest there, nor its charge the stable one. The cell has one defect for about 100 O, and a uniform background cancels any charge. Its O are matched to the perfect film's by the least movement, which also names any vacant site, and a distance from the defect is from the nearest of that site and its H. The O K edge is the absorption of X-rays by one O's 1s electron, in the dipole approximation, as the mean of three polarisations. The cell is made self-consistent, without spin, with a whole 1s electron or half of one taken from that O and from the cell, in the meta-GGA r²SCAN or LAK. With that density held, the empty levels are found at four special k-points. A line's energy is its level, plus the cost in total energy of the whole hole in the same functional, plus one constant for each method, which puts crystalline ZnO's highest peak at 537.6 eV, the median of seven published spectra, which span 1.1 eV. Lines are Gaussians, 1 eV wide at half height, and there are no vibrations or excitations of a second electron. Everything is for 528 to 548 eV. The edge is where the cross-section first reaches 0.25 Mb, the mean energy is weighted by it, and a peak is a maximum that stands out by 3% of the highest. An initial-state shift is the depth of r²SCAN's 1s level with no hole, less the mean in the perfect cell. For that, the levels of the half of the atoms that lie furthest from the defect are aligned with the perfect cell's. The O is the hydroxyl's, or at a vacancy the one within 4 Å whose level the vacancy changes most, up or down. It's compared with the O at the same site of the perfect film. A film's spectrum would be the mean over all its O. In, Ga and Zn count as bonded to O within 2.65, 2.35 and 2.5 Å, and to H within 2.45, 2.2 and 2.25, and H to O within 1.3.", "film's_making": "The film is modelled by 7 cubic, periodic and stoichiometric cells of 153 atoms, with no surface and no hydrogen of their own. A learned potential cooled each from a melt, at 30 K/ps from 1,900 to 700 K, at no pressure. Most compositions were cooled more slowly, but those like this one then tend to crystallise. 3 more of this film's cells were dropped for beginning to crystallise. r²SCAN relaxed the cells to zero pressure, though a cube keeps a shear stress of about 1 GPa, and aged them: it put a vacancy (neutral, and +2) or a proton at each O, or a hydride beside each metal atom, relaxed, undid that and relaxed again, and kept any form that was over 0.04 eV lower with no O–O or metal–metal bond. A wider search can still find lower ones. A sputtered or ALD film isn't made so, and its structure may differ.", "known_errors": "At three sites in r²SCAN with a whole hole, a 3×3×3 mesh in place of the four k-points changed the cross-section by 1% on average, and moved the edge and peaks by at most 0.1 eV, though a faint peak can come or go. No larger cell was tried, and no second code has repeated a spectrum.", "lab_check": "Six measured peaks of crystalline β-Ga₂O₃, In₂O₃ and Mg(OH)₂ were compared with our nearest ones. On the scale that we had fixed beforehand, from the highest peaks of ZnO and MgO, r²SCAN's with a whole hole were 1.0 eV off on average, or 30% of the peaks' spacing, which misses our bar of 15%. That matched different peaks of MgO, so after seeing the spectra we set the scale here on ZnO alone. On it the miss is 0.5 eV (15%) with a whole hole in either functional, which is no fresh test. Half a hole does as well on the oxides, but gives no separate first peak in the hydroxide. The heights weren't checked, and we found no measured spectrum of a film like these or of a defect.", "series": "O K edges: oxygen vacancies in amorphous In–Zn oxide (In:Zn = 1:3)", "cell": {"name": "cell 4, site 100", "atoms_with_no_defect": "In18 Zn54 O81", "side_Å": 12.36, "film's_density_g/cm³": 6.03}, "charge": "0", "metals_about_the_vacant_site_in_the_perfect_film": "InZn3", "atoms_within_4_Å_of_the_defect_or_described_below,_by_their_numbers_in_this_cell,_xyz_in_Å": "the vacant site: 0.00 0.00 0.00; Zn 49: -1.66 -0.19 0.28; Zn 63: 0.31 -1.85 -0.01; In 10: 0.47 0.38 -2.12; Zn 18: 1.61 1.60 0.70; O 96: 1.61 -1.36 -1.57; O 120: 1.99 1.68 -1.23; O 84: -2.40 1.61 0.73; O 144: 0.81 1.42 2.50; O 108: -1.26 1.83 -2.21; Zn 36: -1.15 1.88 2.25; O 132: -0.17 -1.69 2.78; O 91: -3.01 -0.61 -1.15; O 131: -0.85 -3.20 -0.80; O 89: 1.75 -3.04 0.81; O 76: -2.80 -1.85 1.36; O 110: -0.68 -1.02 -3.41; Zn 64: -2.27 0.14 -2.83; Zn 52: 0.49 -0.15 3.61; O 123: 1.21 3.58 0.91; Zn 68: 3.64 0.46 -1.31; O 113: -2.29 0.54 3.15; Zn 39: 2.96 -2.54 -0.60; O 134: 3.58 1.35 1.16", "about_this_form": ["In r²SCAN this form's highest filled level lies over the conduction edge or within 0.3 eV of it, so in a larger cell the band may take its electrons."], "O": "atom 76", "is": "the most changed O within 4 Å", "neighbours_(and_how_many_O_each_metal_has)": "In at 2.13 Å (6 O), In at 2.15 Å (6 O), In at 2.16 Å (6 O), Zn at 2.28 Å (3 O)", "from_the_defect_Å": 3.62, "in_the_perfect_film": "Zn at 2.07 Å (4 O), In at 2.14 Å (6 O), In at 2.18 Å (6 O), In at 2.18 Å (6 O)", "moved_from_there_Å": 0.05, "initial-state_shift_in_r²SCAN_eV": -0.23, "of_which_the_change_from_the_perfect_film_eV": -0.25, "absorption_in_the_perfect_film": {"cross-section_in_Mb_at_every_0.5_eV_from_528_eV": {"r²SCAN, whole hole": "0.00 0.00 0.00 0.00 0.00 0.01 0.05 0.13 0.28 0.50 0.80 1.08 1.20 1.15 0.94 0.74 0.60 0.49 0.49 0.65 0.80 0.80 0.68 0.62 0.65 0.63 0.51 0.39 0.34 0.31 0.30 0.31 0.32 0.34 0.37 0.37 0.35 0.33 0.34 0.33 0.31", "r²SCAN, half a hole": "0.00 0.00 0.00 0.00 0.01 0.05 0.10 0.20 0.31 0.49 0.72 0.97 1.24 1.28 1.12 0.92 0.70 0.56 0.66 0.87 0.97 0.89 0.78 0.80 0.88 0.82 0.66 0.53 0.45 0.40 0.39 0.38 0.39 0.41 0.42 0.40 0.37 0.38 0.37 0.36 0.35", "LAK, whole hole": "0.00 0.00 0.00 0.00 0.00 0.01 0.05 0.13 0.28 0.49 0.79 1.05 1.18 1.17 0.96 0.74 0.57 0.46 0.46 0.61 0.76 0.76 0.65 0.59 0.62 0.61 0.50 0.38 0.32 0.30 0.29 0.31 0.32 0.33 0.37 0.37 0.34 0.33 0.33 0.32 0.31"}, "peaks_in_eV_(and_Mb)": {"r²SCAN, whole hole": "534.1 (1.21), 538.2 (0.82), 540.1 (0.66), 545.3 (0.37)", "r²SCAN, half a hole": "534.3 (1.30), 538.0 (0.97), 540.1 (0.88)", "LAK, whole hole": "534.2 (1.20), 538.2 (0.77), 540.2 (0.63), 545.3 (0.38)"}, "edge_eV": {"r²SCAN, whole hole": 531.91, "r²SCAN, half a hole": 531.75, "LAK, whole hole": 531.91}, "mean_energy_eV": {"r²SCAN, whole hole": 538.32, "r²SCAN, half a hole": 538.47, "LAK, whole hole": 538.31}}, "absorption_with_the_defect": {"cross-section_in_Mb_at_every_0.5_eV_from_528_eV": {"r²SCAN, whole hole": "0.00 0.00 0.00 0.00 0.02 0.07 0.12 0.24 0.42 0.60 0.82 0.99 1.03 0.90 0.70 0.64 0.62 0.61 0.67 0.75 0.84 0.80 0.69 0.68 0.67 0.53 0.39 0.33 0.30 0.28 0.27 0.29 0.31 0.32 0.34 0.35 0.34 0.33 0.32 0.32 0.32", "r²SCAN, half a hole": "0.00 0.00 0.00 0.03 0.07 0.11 0.20 0.32 0.44 0.60 0.79 1.02 1.14 0.99 0.81 0.72 0.69 0.74 0.83 0.97 1.02 0.91 0.86 0.90 0.85 0.67 0.55 0.46 0.40 0.37 0.36 0.37 0.37 0.38 0.39 0.38 0.37 0.35 0.35 0.35 0.35", "LAK, whole hole": "0.00 0.00 0.00 0.00 0.03 0.07 0.12 0.24 0.41 0.59 0.80 0.95 1.02 0.92 0.71 0.63 0.60 0.59 0.63 0.71 0.79 0.76 0.66 0.65 0.65 0.52 0.37 0.31 0.29 0.28 0.27 0.29 0.31 0.33 0.35 0.35 0.34 0.33 0.32 0.31 0.32"}, "peaks_in_eV_(and_Mb)": {"r²SCAN, whole hole": "533.9 (1.04), 538.1 (0.84), 545.3 (0.35)", "r²SCAN, half a hole": "533.9 (1.14), 537.8 (1.02), 539.6 (0.91)", "LAK, whole hole": "534.0 (1.02), 538.1 (0.79), 545.2 (0.35)"}, "edge_eV": {"r²SCAN, whole hole": 531.54, "r²SCAN, half a hole": 531.22, "LAK, whole hole": 531.53}, "mean_energy_eV": {"r²SCAN, whole hole": 538.17, "r²SCAN, half a hole": 538.25, "LAK, whole hole": 538.17}}, "change_from_the_perfect_film_eV": {"edge": {"r²SCAN, whole hole": -0.37, "r²SCAN, half a hole": -0.53, "LAK, whole hole": -0.38}, "mean energy": {"r²SCAN, whole hole": -0.15, "r²SCAN, half a hole": -0.22, "LAK, whole hole": -0.14}}, "run_times": ["r²SCAN ground state, with core levels and field gradients, in VASP, 2 runs (152 to 153 atoms): 346 to 417 s each on 16 vCPUs (AMD EPYC).", "r²SCAN single point with a core hole, and its absorption at that density, in VASP, 2 runs (152 to 153 atoms): 1,157 to 1,701 s each on 16 vCPUs (AMD EPYC, Intel Xeon).", "r²SCAN single point with half a core hole, and its absorption at that density, in VASP, 2 runs (152 to 153 atoms): 1,658 to 1,947 s each on 16 vCPUs (AMD EPYC).", "LAK single point with a core hole, and its absorption at that density, in VASP, 2 runs (152 to 153 atoms): 1,065 to 1,146 s each on 16 vCPUs (Intel Xeon).", "LAK ground state, with core levels and field gradients, in VASP, 2 runs (152 to 153 atoms): 448 to 526 s each on 16 vCPUs (AMD EPYC)."]}